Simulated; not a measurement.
{"formula": "HgCdSeS", "space_group": "R3m", "property": "Pockels effect", "method": {"name": "r²SCAN perturbation theory for χ⁽²⁾, the Raman tensors and the Born charges, and r²SCAN+rVV10 finite displacements for the vibrations at Γ, in a clamped cell at 0 K and at low optical frequency", "program": "The DFT code, with our own scripts for combining those by Veithen, Gonze and Ghosez's formula", "known_error": "The error of these figures isn't known, since our tests against measurement counted no such run."}, "notes": ["If spin–orbit coupling, which this response leaves out, makes the real gap narrower than r²SCAN's is without it, the electrons' response is probably larger, and if it closes or inverts the gap these values don't hold.", "The remaining notes are on the crystal's structure and ground state.", "The ground state's two gaps alone don't show whether spin–orbit coupling has inverted the bands."], "caution": "Some of these results are doubtful; see the notes after them.", "values": {"largest_r_pm_per_V": null, "largest_n3r_pm_per_V": null, "largest_n3r_over_the_permittivity_along_the_field_pm_per_V": null}, "structure": {"cell": {"a": 4.239, "c": 20.782}, "sites": [["Hg", "3a", 0, 0, 0], ["Cd", "3a", 0, 0, 0.4917], ["Se", "3a", 0, 0, 0.6192], ["S", "3a", 0, 0, 0.1227]], "relaxed_in": "r²SCAN+rVV10", "starting_structure": "a calculated one from the Alexandria database"}, "ground_state": {"method": "r²SCAN+rVV10", "program": "dft", "energy_above_hull_meV_per_atom": 37, "magnetic_order": "none"}, "notes_on_the_results": {"notes": ["This run failed a check, so its figures are only in these notes, as calculated, and aren't given as values. In r²SCAN+rVV10 the gap is only 0.17 eV, under our limit of 0.3 eV, below which a response of third order may be far off. In r²SCAN+rVV10 the least direct gap is only 0.17 eV, under our limit of 0.7 eV, below which a response of third order depends strongly on the gap, and may not be converged. In r²SCAN+rVV10 the least direct gap is only 0.17 eV, under our limit of 0.3 eV, below which the response to a field may not be converged.", "The electrons' response keeps r²SCAN's own gap, which is about 0.2 eV on its k-mesh, though a mesh can miss the band edges. The cell is clamped, as above its acoustic resonances, so the part that a piezoelectric strain adds is left out.", "r in pm/V, with its electrons' and its ions' parts in brackets, and x along a and z along c: r₃₃ = −19.2 (−16.4, −2.80), r₅₁ = −15.7 (−15.3, −0.42), r₂₂ = +11.9 (+7.92, +3.94), r₁₃ = −10.9 (−12.5, +1.62), and symmetry gives the rest.", "The largest coefficient for any polarisation of the light and direction of the field is 26.6 pm/V, for light polarised at θ = 51° from z and φ = 30° from x, and a field at θ = 58° from z and φ = 30° from x. The clamped permittivity along that field is 17.0.", "Of that coefficient, taken as positive, the electrons give +24.2 pm/V and the ions +2.43. The ions' largest part comes from the vibration at 23 cm⁻¹ (+1.93 pm/V, with its kinetic energy 52% on Cd, 31% on Hg and 13% on S).", "The electrons' refractive index n at low frequency is 3.162 for light polarised across c and 2.855 along it. A field E changes the refractive index n by −n³rE/2.", "The product n³r reaches 756 pm/V, for light polarised at θ = 59° from z and φ = 30° from x, and a field at θ = 60° from z and φ = 30° from x. There n is 3.071 and r is 26.1 pm/V, of which the electrons give +23.5 pm/V and the ions +2.60. The ions' largest parts come from the vibrations at 23 cm⁻¹ (+2.35 pm/V, with its kinetic energy 52% on Cd, 31% on Hg and 13% on S) and 162 cm⁻¹ (−0.56 pm/V, with 54% on Se and 35% on Cd).", "The ratio of n³r to the clamped permittivity along the field reaches 45.5 pm/V, for light polarised at θ = 58° from z and φ = 30° from x, and a field at θ = 44° from z and φ = 30° from x. There n is 3.063, the clamped permittivity is 15.9, and r is 25.2 pm/V, of which the electrons give +23.3 pm/V and the ions +1.94. The ions' largest parts come from the vibrations at 23 cm⁻¹ (+1.82 pm/V, with its kinetic energy 52% on Cd, 31% on Hg and 13% on S) and 162 cm⁻¹ (−0.74 pm/V, with 54% on Se and 35% on Cd).", "The remaining notes are on the crystal's structure and ground state.", "In r²SCAN+rVV10, a gap as narrow as this crystal's is often half the real one, or less."]}, "run_times": {"this_property": ["r²SCAN DFPT Raman tensors and χ⁽²⁾ with their ground state (4 atoms, 6×6×6 k-mesh, 18×18×18 k-mesh for the density and further k-points of its own for the field's response): 4.6 min on 16 vCPUs (AMD EPYC).", "r²SCAN+rVV10 finite-difference Γ-point phonons with their ground state (4 atoms, 392 k-points): 42 s on 16 vCPUs (AMD EPYC).", "r²SCAN DFPT permittivity and Born charges with their ground state (4 atoms, 392 k-points, 1,568-point k-mesh for the density and further k-points of its own for the field's response): 65 s on 16 vCPUs (AMD EPYC).", "Together these used 1.7 vCPU-hours."]}}